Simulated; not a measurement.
{"formula": "Bi2W2O9", "space_group": "Pbcn", "property": "point defect", "of": {"defect": "interstitial W"}, "method": {"name": "r²SCAN supercell at one k-point, searched from several starting structures in PBEsol, corrected for its size, and set against HSE06's band edges", "program": "VASP 6.6.1, with our DFT code for the band edges and the permittivity, and pydefect 0.10.1 for the correction", "known_error": "This sort of defect wasn't checked systematically, but donors' levels deeper than 0.1 eV were 0.4 eV from measured ones on average, and anion vacancies' 0.6 eV; formation energies were 0.5 eV off for Schottky and Frenkel pairs, nearly all in halides, and a like calculation of neutral oxygen vacancies was 0.8 eV off."}, "notes": ["Charges from +6 to 0 were calculated, in a supercell of 208 atoms whose images lie 10.9 Å apart. There, at one mean-value k-point, away from Γ, VASP relaxed 19 defect structures with PBEsol, and then, with r²SCAN, the best at each charge that the defect held. A relaxation stops, often at its first step in the second functional, once it is predicted to gain under 4 meV more in the first or 8 meV in the second, and that gain is counted. One that runs out of steps may have up to 50 meV left. The size correction (after Kumagai and Oba) uses a static permittivity of 31 to 56 by axis.", "The band edges are HSE06's, by our DFT code, 3.6 eV apart. Aligned by the mean electrostatic potential, HSE06's valence-band top lies 0.51 eV below r²SCAN's, and its conduction-band bottom 0.33 eV above r²SCAN's, whose gap is 2.73 eV with the supercell's settings. These values leave out spin–orbit coupling, which narrows the ground state's gap by 0.09 eV. Unless it is said below, a deep level stays put while those edges move, so its depth changes by that edge's shift.", "Each charge's spin was chosen at a k-point that splits degenerate levels, and in PBEsol unless another came close there, so a higher one may be the true one. Only its likeliest places were calculated, so a lower one may have been missed. Only the nearest neighbours are listed, so longer bonds may be left out."], "caution": "Some of these results are doubtful; see the notes after them.", "structure": {"cell": {"a": 23.836, "b": 5.436, "c": 5.458}, "sites": [["Bi", "8d", 0.1963, 0.2282, 0.1342], ["W", "8d", 0.0764, 0.2543, 0.6666], ["O", "4c", 0, 0.6911, 0.25], ["O", "8d", 0.0655, 0.0424, 0.4254], ["O", "8d", 0.0879, 0.4694, 0.9937], ["O", "8d", 0.1515, 0.1809, 0.7268], ["O", "8d", 0.2498, 0.012, 0.4141]], "relaxed_in": "r²SCAN", "starting_structure": "a measured one from the Crystallography Open Database"}, "values": {"stable_charges": null, "transition_levels": null, "formation_energy_with_fermi_level_at_valence_band_top_eV": null, "formation_energy_with_fermi_level_in_mid_gap_eV": null}, "ground_state": {"method": "r²SCAN", "program": "our DFT code", "energy_above_hull_meV_per_atom": 0, "magnetic_order": "none"}, "notes_on_the_results": {"notes": ["The defect's levels aren't settled, since at a charge of +4 a run didn't finish or didn't settle.", "The study goes on without counting those runs of the defect, so none of the numbers below is settled. As the Fermi level rises through the gap, the defect's charge goes from +6 to +3, then +2, then 0. (+6/+3) lies 2.04 eV above the valence-band top and 1.52 eV below the conduction-band bottom. It takes more than one electron at once (negative U), and there the charge +5 lies 0.51 eV higher and +4 lies 0.74 eV higher. (+3/+2) lies 2.61 eV above the valence-band top and 0.96 eV below the conduction-band bottom. (+2/0) lies 3.28 eV above the valence-band top and 0.29 eV below the conduction-band bottom. It takes more than one electron at once (negative U), and there the charge +1 lies 0.11 eV higher. At a charge of 0 the electron has a wide orbital made of the band's own states, so that electron's energy is counted from the conduction-band bottom, and moves with it from r²SCAN to HSE06. But one of the defect's orbitals is on the border between those that move with their band edge and those that don't, which leaves its donor level (between 0.07 and 0.45 eV below the conduction-band bottom) and its level (+3/+2) unsettled.", "At a charge of +3, with one unpaired electron and 66% of the atoms' spin on five W, it has 6 O at 1.84 to 2.09 Å. At a charge of +2, with two unpaired electrons and 37% of the atoms' spin on one W, it has 6 O at 1.85 to 2.16 Å. At a charge of +6, it has 5 O at 1.77 to 1.92 Å, and one Bi atom has moved 1.2 Å away from it. At a charge of 0, with two unpaired electrons and 37% of the atoms' spin on one W, it has 6 O at 1.84 to 2.12 Å.", "Formation energy, not settled: −0.13 eV with the Fermi level in mid-gap (−10.83 eV at the valence-band top and 4.47 eV at the conduction-band bottom), under the conditions of growth that favour the defect most, with a chemical potential, counted from the element at 0 K, of −1.90 eV for W, in equilibrium with elemental Bi and solid W₉O₂₆ (structure by analogy). Under the conditions that favour it least, it costs 4.11 eV more. Where the energy is below zero, the defect would form until it had moved the Fermi level.", "At a charge of +2 the defect can capture a hole from the valence-band top, which frees 2.61 eV. Its luminescence isn't settled, since its level (+3/+2) turns on whether one of its orbitals moves with a band edge, which is in doubt, so these numbers are only for information. The atoms then move, by 3.3 amu^½ Å in mass-weighted distance, and give 0.48 eV to phonons, so the emission peaks at 2.13 eV. Of that relaxation, 0.10 eV is the correction for the cell's size, mostly for the ions' polarisation beyond it. The motion and its forces are only those within the cell. By the forces that set off that motion, the phonons' mean energy is 58 meV, and so the Huang–Rhys factor is 8.3. That makes the band 0.39 eV wide at half its height in the cold, and 0.44 eV at 300 K. The two states' parabolas cross 2.4 eV up, which is the classical barrier to capture without light. Any error in HSE06's gap passes into these energies.", "At a charge of +4 at least one starting structure didn't settle, or rearranged the whole cell, and is left out. Where W has a partly filled d or f shell, its levels are less sure, since r²SCAN misplaces such a shell. The spin isn't settled, since with no unpaired electrons the charge of +2 lies only about 0.15 eV higher than with two. No run was made at a negative charge, since the search stops where PBEsol shows no level of the defect's own for more electrons, so such a state isn't ruled out. At a charge of +6 the correction for the cell's size is 1.1 eV. It takes the charge as a point, and hasn't been tested here at so high a charge, so what rests on that state is less sure than usual.", "The remaining notes are on the crystal's structure and ground state.", "The crystal's relaxation began in space group Pna2_1 with 52 atoms in the primitive cell, and ended within 0.03 Å of the higher symmetry of space group Pbcn.", "Without spin–orbit coupling, a wide gap in r²SCAN of an oxide of Bi is typically within about 10% of the measured edge of absorption."]}, "run_times": {"this_property": ["Our DFT code, r²SCAN single point (52 atoms, 18 k-points): 45 s on 4 vCPUs (AMD EPYC).", "Our DFT code, r²SCAN single point (52 atoms, 50 k-points): 35 s on 16 vCPUs (AMD EPYC).", "Our DFT code, HSE06 single point with band energies (52 atoms, 18 k-points, bands at 4 k-points): 6.8 min on 32 vCPUs (AMD EPYC).", "Our DFT code, r²SCAN single point with band energies (52 atoms, 30 k-points, bands at 4 k-points): 36 s on 16 vCPUs (AMD EPYC).", "Our DFT code, r²SCAN DFPT Γ-point phonons, permittivity and Born charges with their ground state (52 atoms, 24 k-points, further k-points of its own for the field's response): 12 min on 16 vCPUs (AMD EPYC).", "pydefect, finite-size charge corrections, 24 runs: 3 to 6 s each on 4 vCPUs, summing to 90 s.", "Its runs, timed or not, include those on the perfect crystal, and any on an element, but not those behind its hull of competing phases."]}}